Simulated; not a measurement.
{"formula": "Ca2SnO4", "space_group": "Imma", "property": "point defect", "of": {"defect": "F on O's site", "site": ["O", "8i", 0.24, 0.25, 0.0364]}, "method": {"name": "HSE06 supercell at one k-point, with the atoms held where r²SCAN left them after a search in PBEsol, and corrected for its size", "program": "VASP 6.6.1, with our DFT code for the band gap and the permittivities, and pydefect 0.10.1 for the correction"}, "notes": ["VASP then ran HSE06 on three of the defect's structures and on the perfect cell, with the atoms held. Those are the states that were stable in r²SCAN or might become so, and the hybrid hasn't tested any other charge. The valence-band top is the perfect cell's highest level, moved by r²SCAN's step from its k-point to the true top, and the gap of 3.7 eV is HSE06's by our DFT code. These values leave out spin–orbit coupling, which hardly changes the ground state's gap.", "Only the nearest neighbours are listed, so longer bonds may be left out.", "The remaining notes are on the crystal's structure and ground state.", "The gap in r²SCAN is typically 20 to 30% too narrow, by our tests."], "caution": "Some of these results are doubtful; see the notes after them.", "structure": {"cell": {"a": 6.474, "b": 6.645, "c": 9.523}, "sites": [["Ca", "4a", 0, 0, 0], ["Ca", "4e", 0, 0.25, 0.6114], ["Sn", "4c", 0.25, 0.25, 0.25], ["O", "8h", 0, 0.0373, 0.2486], ["O", "8i", 0.24, 0.25, 0.0364]], "relaxed_in": "r²SCAN", "starting_structure": "a guess, made by putting other elements into another crystal's structure, and relaxing or resizing it with learned potentials"}, "values": {"host_band_gap_eV": 3.74, "stable_charges": null, "transition_levels": [{"charges": "+1/-1", "above_valence_band_eV": null, "below_conduction_band_eV": null}]}, "ground_state": {"method": "r²SCAN", "program": "our DFT code", "energy_above_hull_meV_per_atom": 77, "magnetic_order": "none"}, "notes_on_the_results": {"notes": ["Charges from +1 to −1 were calculated, in a supercell of 70 atoms whose images lie 9.5 Å apart. There, at one mean-value k-point, away from Γ, VASP relaxed 13 defect structures with PBEsol, and then, with r²SCAN, the best at each charge that the defect held. A relaxation stops, often at its first step in the second functional, once it is predicted to gain under 4 meV more in the first or 8 meV in the second, and that gain is counted. One that runs out of steps may have up to 50 meV left. The size correction (after Kumagai and Oba) uses a static permittivity of 8.2 to 10.6 by axis. Of two sites it is on the one that is lowest at a charge of +1, by 0.33 eV in PBEsol. Its other charges were started only there, and on another site its levels may differ.", "As the Fermi level rises through the gap, the defect's charge seems to go from +1 to −1. (+1/−1) isn't settled: at a charge of 0, the study in r²SCAN, with self-interaction taken out, traps its electron, and the hybrid binds it less than that study does, and by under 0.6 eV if at all, on a structure from that study. Whatever that state's energy, the charges +1 and −1 cross 3.33 eV above the valence-band top and 0.41 eV below the conduction-band bottom, so the donor level is at least that deep. The charge of −1 may not be stable at all, since the state at a charge of 0 may lie lower.", "Counting from the valence-band top, the study from r²SCAN's energies, in the same gap, has (+1/0) at 3.05 eV; (0/−1) unsettled at 3.45 eV. That study's energy at a charge of 0 isn't plain r²SCAN's, whose self-interaction tends to spread a carrier. The trapped electron's energy is taken from its orbital, as calculated in the same structure without that carrier. Not all of that study's levels are settled.", "At a charge of +1, it has 3 Ca at 2.26 to 2.37 Å and 1 Sn at 2.28 Å, where O had 1 Sn at 2.04 Å and 3 Ca at 2.19 to 2.30 Å. At a charge of −1, it has 3 Ca at 2.17 to 2.29 Å, where O had 1 Sn at 2.04 Å and 3 Ca at 2.19 to 2.30 Å (of which 1 Sn is now 3.44 Å away), and lies 1.5 Å off the site.", "With self-interaction taken out, the study in r²SCAN traps an electron 0.69 eV from the conduction-band bottom, at a charge of 0. Methods can differ by half an eV or more on such a carrier, even on one structure.", "These further numbers aren't settled. A state at a charge of 0 isn't counted, since a carrier is bound less than in r²SCAN with its self-interaction taken out. If it is counted, then by HSE06's own states, at +1, 0 and −1, the metastable (+1/0) lies 0.07 eV below the conduction-band bottom.", "HSE06 often makes so wide a gap too narrow, by a few tenths of an eV or, in the widest, by over 2 eV, so levels may lie further from one edge or both than is given, and one just inside the true gap may be missed.", "The remaining notes are on the crystal's structure and ground state.", "The crystal lies 77 meV per atom above another structure of this formula, a measured one (COD 1529022) in space group Pbam."], "on_the_method": {"known_error": "Twenty donors' levels were 0.13 eV from measured ones on average, but the eight deeper than 0.1 eV were 0.3 off and the worst 1.2."}}, "run_times": {"this_property": ["Our DFT code, r²SCAN single point (14 atoms, 48 k-points): 10 s on 4 vCPUs (AMD EPYC).", "Our DFT code, HSE06 single point with band energies (14 atoms, 48 k-points, bands at 2 k-points): 51 s on 16 vCPUs (AMD EPYC).", "Our DFT code, r²SCAN single point with band energies (14 atoms, 5×5×5 k-mesh, bands at 4 k-points): 15 s on 4 vCPUs (AMD EPYC).", "Our DFT code, r²SCAN DFPT Γ-point phonons, permittivity and Born charges with their ground state (14 atoms, 48 k-points, further k-points of its own for the field's response): 21 s on 16 vCPUs (AMD EPYC).", "pydefect, finite-size charge corrections, 17 runs: 2 to 4 s each on 4 vCPUs (AMD EPYC), summing to 40 s.", "Its runs, timed or not, include those on the perfect crystal, and the semilocal search for the defect's structures."]}}